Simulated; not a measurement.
{"formula": "Sr2ZnIn8", "space_group": "P4/mmm", "property": "electric field gradients and quadrupole couplings", "method": {"name": "r²SCAN", "program": "dft", "known_error": "In our tests on 74 crystals, 83 quadrupole couplings of various elements lay typically 10% from the measured ones, and within 25% four times in five, though small ones can be far off."}, "notes": ["The gradients are for atoms at rest. Vzz is the tensor's principal value of largest size. A coupling is the size of eQVzz/h, for the isotope's tabulated quadrupole moment Q (Stone, IAEA, INDC(NDS)-0833, 2021). A site's number counts its element's sites in the structure's order.", "Spin–orbit coupling is left out, which can move the gradients at and beside In. In our tests it moved some heavy elements' by next to nothing, and Bi's in Bi₂Se₃ by over half."], "caution": "Some of these results are doubtful; see the notes after them.", "structure": {"cell": {"a": 4.901, "c": 12.328}, "sites": [["Sr", "2g", 0, 0, 0.3091], ["Zn", "1a", 0, 0, 0], ["In", "2e", 0, 0.5, 0.5], ["In", "2h", 0.5, 0.5, 0.2941], ["In", "4i", 0, 0.5, 0.1233]], "relaxed_in": "r²SCAN", "starting_structure": "a guess, made by putting other elements into a known structure and scaling its cell"}, "values": {"sites": {"Sr": {"Vzz_1e21_V_per_m2": null}, "Zn": {"Vzz_1e21_V_per_m2": -0.74, "asymmetry": 0.0, "isotope": "67Zn", "quadrupole_coupling_size_MHz": 2.17, "highest_NQR_line_MHz": 0.652}, "In1": {"Vzz_1e21_V_per_m2": 8.02, "asymmetry": 0.96, "Vzz_axis": "at right angles to c", "isotope": "115In", "quadrupole_coupling_size_MHz": 150, "highest_NQR_line_MHz": 23.0}, "In2": {"Vzz_1e21_V_per_m2": 7.15, "asymmetry": 0.0, "Vzz_axis": "along c", "isotope": "115In", "quadrupole_coupling_size_MHz": 133, "highest_NQR_line_MHz": 22.2}, "In3": {"Vzz_1e21_V_per_m2": 8.27, "asymmetry": 0.46, "Vzz_axis": "at right angles to c", "isotope": "115In", "quadrupole_coupling_size_MHz": 154, "highest_NQR_line_MHz": 25.3}}}, "ground_state": {"method": "r²SCAN", "program": "dft", "energy_above_hull_meV_per_atom": 92, "magnetic_order": "none"}, "notes_on_the_results": {"notes": ["In 10²¹ V/m², Vzz comes out as +0.33 (asymmetry 0.00) at Sr. That isn't given as a value, since it changes much with the k-points.", "By Löwdin's projections, In1's p orbital along the axis of Vzz holds 0.49 electrons, and the two across it 0.64 each on average; In2's p orbital along the axis of Vzz holds 0.57 electrons, and the two across it 0.67 each on average; In3's p orbital along the axis of Vzz holds 0.55 electrons, and the two across it 0.74 each on average. These counts move charge from anions to cations, so they compare only between sites with like neighbours, and to about 0.03 electron. In our tests an imbalance of under 0.2 electron followed the gradient poorly.", "At Zn, a coarser mesh of k-points may change the gradient by up to a quarter, or by 0.04 × 10²¹ V/m² where it is small.", "Where the asymmetry is near 1, Vzz's sign and axis say little."]}, "run_times": {"this_property": ["r²SCAN single point with electric field gradients (11 atoms, 648 k-points): 15 s on 16 vCPUs (Intel Xeon).", "r²SCAN single point with electric field gradients (11 atoms, 294 k-points): 17 s on 4 vCPUs (Intel Xeon).", "r²SCAN single point (11 atoms, 294 k-points): 58 s on 4 vCPUs (Intel Xeon).", "Together these used 9.0 vCPU-minutes."]}}